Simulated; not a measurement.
{"material": "amorphous C₅₁H₄₉ at 1.626 g/cm³", "nominal_atomic_percent": {"C": 51.0, "H": 49.0}, "how_its_cells_were_made": "Learned potentials (NEPs) cooled 6 melts of about 151 atoms (starting temperature 4000 K) at 8.8 to 35 K/ps, at the stated density. Of several coolings of each, the amorphous one of lowest energy was annealed by the learned potential PET-MAD. The amorphous ones were 6 from NEP89. VASP, in r²SCAN+rVV10 without spin, then relaxed each glass's atoms at 0 K. Springs hindered gas molecules from forming while it was hot. The density is an input. So fast a quench leaves far more dangling bonds than a real film has, and the composition may really crystallise or unmix.", "remarks": ["Some of these results are doubtful; see the notes after them."], "cell": "Number 5 of 6. One cell's values scatter about the glass's.", "atoms_in_the_cell": {"C": 77, "H": 74}, "structure": {"method": "A learned potential's quench, last relaxed in r²SCAN+rVV10 by our DFT code.", "cubic_cell_side_angstrom": 10.068, "positions_angstrom": {"C": [[2.46, 0.08, 7.08], [4.87, 1.38, 2.3], [7.26, 5.81, 3.58], [4.33, 8.49, 9.96], [4.45, 0.68, 3.38], [7.58, 6.99, 4.13], [8.36, 0.04, 8.91], [0.59, 9.04, 8.28], [1.15, 3.51, 7.99], [1.6, 6.18, 9.78], [9.41, 10.01, 2.51], [4.6, 3.3, 8.14], [2.45, 9.33, 3.84], [6.31, 6.29, 1.35], [9.82, 4.05, 7.66], [2.75, 5.57, 6.46], [5.64, 1.2, 5.55], [8.76, 4.86, 8.44], [3.07, 0.48, 3.87], [9.86, 0.05, 8.59], [4.74, 6.43, 7.32], [4.97, 8.53, 8.56], [8.61, 0.59, 6.05], [0.85, 6.7, 3.58], [2.43, 6.8, 3.56], [4.61, 4.0, 6.81], [0.33, 5.44, 4.32], [0.35, 5.4, 0.08], [8.09, 2.05, 6.18], [7.87, 8.3, 3.45], [0.55, 6.52, 6.61], [4.15, 4.92, 3.7], [0.21, 1.41, 8.7], [7.04, 7.18, 9.24], [9.35, 3.19, 4.19], [0.22, 8.07, 4.05], [8.45, 6.96, 9.7], [1.9, 1.37, 6.88], [3.95, 2.15, 1.34], [6.51, 8.25, 8.59], [9.15, 5.79, 9.47], [0.28, 6.58, 2.21], [2.07, 2.07, 5.66], [5.39, 0.15, 4.45], [9.63, 4.21, 6.24], [4.23, 3.78, 9.33], [1.2, 9.1, 4.58], [0.54, 0.3, 1.67], [8.77, 3.34, 8.37], [3.25, 1.24, 0.35], [3.16, 5.66, 2.82], [7.84, 9.4, 6.59], [2.54, 1.7, 4.43], [7.97, 1.5, 8.93], [1.13, 2.02, 7.89], [6.21, 6.1, 9.94], [4.11, 7.62, 7.67], [0.2, 4.19, 2.21], [6.32, 1.36, 1.95], [10.05, 4.25, 3.61], [4.05, 5.36, 6.82], [7.03, 5.53, 2.17], [4.75, 3.2, 0.54], [8.76, 7.81, 0.7], [9.32, 8.55, 2.95], [2.92, 8.16, 3.03], [0.27, 5.36, 1.53], [9.06, 3.13, 5.54], [6.83, 2.14, 5.25], [7.31, 9.44, 8.02], [9.19, 2.28, 9.35], [9.57, 7.63, 1.8], [2.7, 7.78, 7.45], [2.04, 6.7, 6.8], [0.12, 5.38, 5.69], [1.94, 9.05, 7.73], [7.77, 2.44, 7.66]], "H": [[2.45, 1.79, 9.91], [0.07, 7.45, 6.33], [2.53, 8.28, 2.0], [0.5, 4.36, 9.89], [4.8, 5.6, 4.24], [4.01, 8.15, 2.94], [1.53, 3.71, 8.99], [1.9, 3.93, 7.34], [4.79, 4.25, 3.12], [9.62, 0.55, 6.45], [7.72, 9.07, 4.2], [5.78, 0.71, 6.51], [5.18, 6.11, 9.6], [6.33, 9.91, 4.03], [4.94, 9.32, 4.89], [5.79, 6.32, 7.52], [5.69, 2.73, 0.26], [3.94, 0.9, 9.64], [3.7, 6.08, 1.96], [2.61, 2.54, 3.74], [1.42, 7.25, 9.83], [9.63, 7.85, 4.88], [6.5, 3.18, 5.21], [5.66, 4.05, 6.51], [2.45, 4.94, 2.41], [6.62, 5.12, 9.67], [8.56, 8.57, 6.51], [1.68, 3.08, 5.66], [1.52, 8.73, 5.55], [1.45, 0.24, 2.24], [8.51, 0.17, 1.94], [8.25, 9.8, 9.94], [6.8, 2.34, 1.9], [2.82, 0.38, 0.83], [7.5, 4.62, 1.78], [7.21, 4.96, 4.25], [2.24, 4.81, 5.9], [7.1, 1.65, 9.56], [8.02, 8.58, 0.85], [0.13, 8.08, 8.4], [0.16, 3.24, 1.71], [8.03, 5.26, 7.74], [9.02, 2.42, 3.5], [7.01, 9.13, 5.93], [4.86, 9.56, 8.21], [7.19, 1.93, 4.25], [6.77, 2.87, 7.69], [7.71, 6.98, 5.21], [0.63, 9.7, 0.81], [4.73, 1.78, 5.66], [9.37, 0.59, 3.38], [4.87, 9.11, 0.6], [5.09, 2.33, 8.14], [3.31, 8.85, 9.89], [3.7, 4.73, 9.38], [4.1, 3.39, 6.06], [9.32, 2.52, 0.33], [0.15, 6.32, 7.6], [1.97, 5.92, 8.79], [4.27, 7.48, 0.28], [2.74, 6.77, 4.6], [3.18, 2.66, 1.92], [8.73, 0.41, 4.99], [6.88, 0.76, 2.66], [5.82, 7.17, 1.75], [2.39, 5.95, 0.42], [3.35, 9.96, 6.48], [0.7, 10.04, 4.79], [6.54, 0.14, 7.99], [0.48, 1.32, 1.3], [5.03, 4.03, 1.2], [6.45, 0.88, 0.98], [7.17, 8.5, 2.64], [3.62, 4.31, 4.42]]}}, "density": {"method": "It's an input.", "g_per_cm3": 1.63}, "pressure": {"method": "The static pressure at that density, in r²SCAN+rVV10 by our DFT code.", "known_error": "It was within 1.5 GPa of VASP's in 19 films. It depends on the quench, and isn't a prediction of a deposited film's stress.", "gpa": 4.7}, "thermal_conductivity": {"method": "Calculated by the harmonic theory of Allen and Feldman, in r²SCAN+rVV10 without spin, by our plane-wave PAW DFT code. That relaxed the cell's atoms again at its volume, to 0.003 eV/Å, and found its force constants by perturbation theory, at 500 eV and the k-point (¼, ¼, ¼). They were interpolated to 4×4×4 wavevectors. The long-ranged forces of the Born charges are left out in this cell, where the filled and empty levels at that k-point, which may be a defect's, lie within 0.5 eV, and the levels there are smeared by 0.05 eV. A mode's diffusivity sums its couplings to the others by the heat flux, and we gave that sum's delta function a Gaussian's standard deviation of 2.4 meV, which is four spacings of the lower half of the modes. The modes have Bose–Einstein statistics, and the structure is frozen at every temperature. Anharmonicity, the long free paths of sound waves, any electrons' heat and a film's interfaces are left out.", "known_error": "It failed its check, and can read far too low. For 17 films of silicon nitride, silicon and carbon at room temperature, it gave a median 0.7 of the measured value, and 0.4 to 1.0 for eight in ten. It told them apart no better than one constant does. Hydrogenated silicon came out at a third of the measured value, and a bulk diamond-like carbon at under a tenth. Three carbon films read 0.8 to 1.5 at room temperature, and 0.4 to 0.9 at 100 K.", "at_300_k_w_per_m_k": 0.766, "along_x_y_and_z_at_300_k_w_per_m_k": [0.658, 0.882, 0.758], "by_temperature_w_per_m_k": {"100 K": 0.321, "150 K": 0.469, "200 K": 0.589, "250 K": 0.686, "300 K": 0.766, "400 K": 0.886, "500 K": 0.969, "600 K": 1.03}}, "notes_on_the_results": {"remarks": ["The cells together hold free molecules, which a real film might lose: 1 CH4."]}, "run_times": ["r²SCAN+rVV10 relaxation, perturbation theory and Allen–Feldman sums in our DFT code (151 atoms): 651 s on 16 vCPUs (AMD EPYC)."]}